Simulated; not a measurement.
{"formula": "AlN", "space_group": "F-43m", "property": "point defect", "of": {"defect": "Si on Al's site"}, "method": {"name": "HSE06 supercell at one k-point, with the atoms held where r²SCAN left them after a search in PBEsol, and corrected for its size", "program": "VASP 6.6.1, with our DFT code for the band gap and the permittivities, and pydefect 0.10.1 for the correction", "known_error": "Twenty donors' levels were 0.13 eV from measured ones on average, but the eight deeper than 0.1 eV were 0.3 off and the worst 1.2."}, "notes": ["Charges from +1 to −1 were calculated, in a supercell of 72 atoms whose images lie 9.8 Å apart. There, at one mean-value k-point, away from Γ, VASP relaxed eight defect structures with PBEsol, and then, with r²SCAN, the best at each charge that the defect held. A relaxation stops, often at its first step in the second functional, once it is predicted to gain under 4 meV more in the first or 8 meV in the second, and that gain is counted. One that runs out of steps may have up to 50 meV left. The size correction (after Kumagai and Oba) uses a static permittivity of 8.0.", "Only the nearest neighbours are listed, so longer bonds may be left out.", "The remaining notes are on the crystal's structure and ground state.", "The gap in r²SCAN is typically 20 to 30% too narrow, by our tests."], "caution": "Some of these results are doubtful; see the notes after them.", "values": {"host_band_gap_eV": 4.55, "stable_charges": [1, 0], "transition_levels": [{"charges": "+1/0", "above_valence_band_eV": 4.48, "below_conduction_band_eV": 0.08, "kind": "shallow donor"}]}, "measured": ["Measured on AlN (P63mc): defect level below the conduction band 62 meV (for Si, donor ionization energy, Si on cation site).", "Measured on AlN (P63mc): defect level below the conduction band 0.32 eV (for Si, donor, activation energy, Hall effect).", "Measured on AlN (P63mc): defect level below the conduction band 200 meV (for Si, donor, activation energy, approximate).", "Measured on AlN (P63mc): defect level below the conduction band 60 meV, or 0.06 eV (for Si, donor).", "Measured on AlN (P63mc): defect level below the conduction band 250 meV (for Si, donor, activation energy)."], "structure": {"cell": {"a": 4.37}, "sites": [["Al", "4a", 0, 0, 0], ["N", "4c", 0.25, 0.25, 0.25]], "relaxed_in": "r²SCAN", "starting_structure": "a calculated one from the Materials Cloud three-dimensional crystals database, as copied in the data set Massive Atomic Diversity"}, "ground_state": {"method": "r²SCAN", "program": "our DFT code", "energy_above_hull_meV_per_atom": 24, "magnetic_order": "none"}, "notes_on_the_results": {"notes": ["VASP then ran HSE06 on two of the defect's structures and on the perfect cell, with the atoms held. Those are the states that were stable in r²SCAN or might become so, and the hybrid hasn't tested any other charge. The valence-band top is the perfect cell's highest level, moved by r²SCAN's step from its k-point to the true top, and the gap of 4.6 eV is HSE06's by our DFT code.", "As the Fermi level rises through the gap, the defect's charge goes from +1 to 0. (+1/0) is shallow: no deeper state of its electron was found, and a hydrogen-like model with a calculated band mass of 0.37 free-electron masses binds it by roughly 0.079 eV. No negative state was found to be stable in the gap.", "Counting from the valence-band top, the study from r²SCAN's energies, in the same gap, has (+1/0) shallow, about 0.079 eV from the conduction-band bottom by a hydrogen-like model.", "At a charge of +1, it has 4 N at 1.78 Å, where Al had 4 N at 1.89 Å.", "In HSE06 some of the charge is in a band at a charge of 0, so that state is left out.", "At a charge of −1 the extra electrons spread widely from each of the search's usual starting structures that settled in PBEsol, whose conduction band lies too low. So three distorted starting structures were relaxed again at a k-point where that band lies 0.98 eV higher. The lowest structure that kept those electrons localised was relaxed in r²SCAN at the usual k-point, and kept them there too.", "These further numbers aren't settled. A state at a charge of 0 isn't counted, since some of the charge is in a band. If it is counted, then by HSE06's own states, at +1 and 0, (+1/0) lies 0.20 eV inside the conduction band. The energy of so spread an electron depends on the cell. At its one k-point, the perfect crystal's lowest empty level lies 0.72 eV above the conduction-band bottom, and the electron gains up to 0.17 eV by exchange with itself.", "A shallow level's depth isn't the hybrid's own, since the model takes its mass and permittivity from the study in r²SCAN. HSE06 often makes so wide a gap too narrow, by a few tenths of an eV or, in the widest, by over 2 eV, so levels may lie further from one edge or both than is given, and one just inside the true gap may be missed.", "The remaining notes are on the crystal's structure and ground state.", "The crystal lies 24 meV per atom above another structure of this formula, a measured one (COD 9008860) in space group P6_3mc."]}, "run_times": {"this_property": ["Our DFT code, r²SCAN single point (2 atoms, 432 k-points): 3 s on 4 vCPUs (Intel Xeon).", "Our DFT code, HSE06 single point with band energies (2 atoms, 6×6×6 k-mesh, bands at 1 k-point): 2 s on 16 vCPUs (Intel Xeon).", "Our DFT code, r²SCAN single point with band energies (2 atoms, 10×10×10 k-mesh, bands at 4 k-points): 6 s on 4 vCPUs (Intel Xeon).", "Our DFT code, r²SCAN DFPT Γ-point phonons, permittivity and Born charges with their ground state (2 atoms, 432 k-points, further k-points of its own for the field's response): 6 s on 4 vCPUs (Intel Xeon).", "pydefect, finite-size charge corrections, 9 runs: 2 to 3 s each on 4 vCPUs, summing to 22 s.", "Its runs, timed or not, include those on the perfect crystal, and the semilocal search for the defect's structures."]}}